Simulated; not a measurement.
{"formula": "K3NO4", "space_group": "Pnma", "property": "orbital make-up of the electronic states", "method": {"name": "r²SCAN, with Löwdin's projections of the states", "program": "our DFT code", "known_error": "In our tests on 61 crystals, our DFT code and VASP agreed within 0.05 eV on a centre and 1 point on a share nine times in ten, but another choice of orbitals often changes a share by 10 to 60% of itself, and typically moves a centre by 0.1 eV, or by 0.3 for an early metal's d and 0.7 for a metal's p."}, "notes": ["Our DFT code projects the states on free atoms' orbitals, made orthogonal by Löwdin's method, and our own script averages over energy, so counts and shares are approximate.", "A shell's centre is the mean energy of the middle 80% of its filled states, over all its element's atoms, and its marks are the means around their 10% and 90% points. Its count includes its share of the bonds, so a formally empty shell has one too.", "What a shell has below the lowest energy that is counted, as in the 2s bands of N, O and F, is left out, so its count can be short.", "Energies are from the valence-band top, and states are counted down to −12 eV, or −17 for K 3p. A shell may have gaps between its marks, so its centre is a mean and needn't be a level. Weight in a distant band can pull a mark far out, and the centre too.", "The shares of the highest filled and the lowest empty state are means over any states that are degenerate with them. Those within 0.3 eV can differ, since a flatter band nearby can outweigh that state.", "The remaining notes are on the crystal's structure and ground state.", "The gap in r²SCAN is typically 20 to 30% too narrow, by our tests."], "caution": "Some of these results are doubtful; see the notes after them.", "structure": {"cell": {"a": 10.86, "b": 7.934, "c": 5.679}, "sites": [["K", "4c", 0.0685, 0.25, 0.1252], ["K", "8d", 0.1435, 0.0081, 0.6761], ["N", "4c", 0.384, 0.25, 0.7874], ["O", "4c", 0.2728, 0.25, 0.9074], ["O", "4c", 0.4797, 0.25, 0.9505], ["O", "8d", 0.1077, 0.6062, 0.1497]], "relaxed_in": "r²SCAN", "starting_structure": "a measured one from the Crystallography Open Database"}, "values": {"filled_shells": {"K 3p": {"electrons_per_atom": 6.0, "centre_eV": -12.43, "lower_mark_eV": -13.0, "upper_mark_eV": -12.1}, "N 2p": {"electrons_per_atom": 1.6, "centre_eV": -7.0, "lower_mark_eV": -7.1, "upper_mark_eV": -6.9}, "O 2p": {"electrons_per_atom": 4.7, "centre_eV": -2.0, "lower_mark_eV": -7.0, "upper_mark_eV": -0.1}}, "shares_within_0.3_eV_of_the_valence_band_top_percent": {"O 2p": 98, "the rest": 2}, "shares_within_0.3_eV_of_the_conduction_band_bottom_percent": {"O 2p": 3, "the rest": 97}, "shares_of_the_highest_filled_state_percent": {"O 2p": 99, "the rest": 1}, "shares_of_the_lowest_empty_state_percent": {"O 2p": 1, "the rest": 99}}, "ground_state": {"method": "r²SCAN", "program": "our DFT code", "energy_above_hull_meV_per_atom": 0, "magnetic_order": "none"}, "notes_on_the_results": {"notes": ["The highest energy at which K 3p holds most of the states is −12.04 eV, and the next band begins 1.40 eV above that.", "The rest of the states lies in shells that aren't named, such as most elements' outer s, or in no orbital, as between the atoms. At the conduction-band bottom it is so large that the named shells are a poor description. Most metals' empty p shells aren't projected on, so their neighbours' counts and shares take in part of that weight."]}, "run_times": {"this_property": ["Our DFT code, r²SCAN single point with density of states (32 atoms, 60 k-points, 350-point k-mesh for the density of states): 42 s on 16 vCPUs (AMD EPYC)."]}}